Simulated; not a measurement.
{"formula": "BaCa(SO4)2", "space_group": "P-3m1", "property": "relaxed structure and formation energy", "method": {"name": "r²SCAN", "program": "dft", "known_error": "On oxides and halides in our tests, it missed measured formation enthalpies by 0.07 eV per atom and volumes by 1% on average. Its competing phases and elements may have used any of our builds. Put on one zero, their energies agreed within 0.13 meV per atom in nine of ten, but about one magnetic run in fifty ended in another state."}, "notes": ["A learned potential took the relaxation's first steps, and DFT finished it. No distortion of lower symmetry was looked for, except any that an order of spins or orbitals brings, so the crystal may be unstable against one.", "The hull is built from a list of measured and predicted phases of these elements, in the same method. Most of those were relaxed by a learned potential and then loosely by DFT, which in a few left the potential's cell as it was.", "A label such as O1 counts that element's sites, in the structure's order.", "The formation energy is relative to bcc Ba, fcc Ca, orthorhombic S₈ and O₂ molecules.", "Our list of phases has no other structure of this formula, so none was compared.", "The gap in r²SCAN is typically 20 to 30% too narrow, by our tests."], "structure": {"cell": {"a": 5.333, "c": 7.754}, "sites": [["Ba", "1a", 0, 0, 0], ["Ca", "1b", 0, 0, 0.5], ["S", "2d", "1/3", "2/3", 0.2331], ["O", "2d", "1/3", "2/3", 0.0427], ["O", "6i", 0.1823, 0.8177, 0.2961]], "relaxed_in": "r²SCAN", "before_relaxation": {"source": "a calculated one from the Alexandria database", "space_group": "P-3m1", "cell": {"a": 5.377, "c": 7.894}, "sites": [["Ba", "1a", 0, 0, 0], ["Ca", "1b", 0, 0, 0.5], ["S", "2d", "1/3", "2/3", 0.2358], ["O", "2d", "1/3", "2/3", 0.0477], ["O", "6i", 0.1824, 0.8176, 0.2982]]}}, "values": {"formation_energy_eV_per_atom": -2.385, "energy_above_hull_meV_per_atom": 37, "cohesive_energy_eV_per_atom": 5.11, "band_gap_eV": 6.0, "gap_is_direct": true, "least_direct_gap_eV": 6.0, "density_g_per_cm3": 3.21, "volume_Å3_per_atom": 15.92, "magnetic_order": "none", "dimensions_of_bonding": 3, "is_polar": false, "nearest_neighbours_Å": {"S–O": 1.48, "Ca–O": 2.31, "Ba–O": 2.85}, "neighbours": {"Ba": "12 O (6 at 2.85 and 6 at 3.10 Å)", "Ca": "6 O at 2.31 Å [CaO₆ octahedron, angles 78 to 102°]", "S": "4 O at 1.48 Å", "O1": "1 S at 1.48 Å and 3 Ba at 3.10 Å", "O2": "1 S at 1.48 Å, 1 Ca at 2.31 Å and 1 Ba at 2.85 Å"}, "shortest_distances_of_other_pairs_Å": {"Ba–Ca": 3.88}, "lowest_mixture_of_other_formulas": [{"formula": "BaSO4", "space_group": "Pnma", "share_of_atoms": 0.5, "formation_energy_eV_per_atom": -2.453, "structure_is_from": "the Materials Project"}, {"formula": "CaSO4", "space_group": "Cmcm", "share_of_atoms": 0.5, "formation_energy_eV_per_atom": -2.392, "structure_is_from": "the Materials Project"}], "energy_above_that_mixture_meV_per_atom": 37}, "notes_on_the_results": {"notes": ["Through its 12 O, Ba shares faces with 2 Ca, and edges with 6 Ba and 6 S. Through its 6 O, Ca shares faces with 2 Ba, and corners with 6 S. Through its 4 O, S shares edges with 3 Ba, and corners with 3 Ca.", "No moments survive from a start with parallel spins.", "The band gap is direct, at Γ."]}, "run_times": {"relaxation_and_ground_state": ["The learned potential PET-MAD, first guess at the structure, which DFT may not use (12 atoms): 11 s on 4 vCPUs (AMD EPYC).", "r²SCAN single point, 2 runs (12 atoms): 8 s (75 k-points, spin-polarised) and 14 s (240 k-points) on 4 vCPUs (AMD EPYC).", "r²SCAN relaxation (12 atoms, 75 k-points, 5 steps): 11 s on 4 vCPUs (AMD EPYC).", "r²SCAN single point with band energies, 2 runs (12 atoms, 75 k-points): 9 s (bands at 7 k-points) and 10 s (bands at 38 k-points) on 4 vCPUs (AMD EPYC).", "Together these used 4.2 vCPU-minutes."]}}